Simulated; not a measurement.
{"formula": "La3RuBi", "space_group": "Pm", "property": "Bader charges", "method": {"name": "r²SCAN+rVV10, with Bader's analysis of the density", "program": "our DFT code", "known_error": "In our tests on over 100 crystals, our DFT code's and VASP's mean charges of an element differed by 0.01 e in the median, and by about 0.3 e at most, in perchlorates, where our DFT code's match a calculation with all the electrons."}, "notes": ["Sites are numbered by element in the order of the structure's list, and are given only where an element's atoms differ by 0.05 e or more.", "A Bader charge is not an oxidation state: in a salt it's usually smaller, and in an alloy it also counts how the atoms share the space.", "Our own script averages the atoms' charges, and gives any maximum of the density on a bond between two like atoms of a non-metal or metalloid to those atoms.", "Electrons between the atoms, as in an electride, count as an atom's unless the density has a maximum there.", "The values leave out spin–orbit coupling.", "The remaining notes are on the crystal's structure and ground state.", "r²SCAN+rVV10 can give a metal moments that are too large, or that the real one lacks, and can choose the wrong order."], "caution": "The crystal's structure or ground state is in some doubt; see the notes after the results.", "structure": {"cell": {"a": 8.678, "b": 4.614, "c": 8.856, "beta": 119.72}, "sites": [["La", "1a", 0, 0, 0], ["La", "1a", 0.1972, 0, 0.5684], ["La", "1a", 0.5627, 0, 0.1433], ["La", "1b", 0.329, 0.5, 0.3162], ["La", "1b", 0.5938, 0.5, 0.837], ["La", "1b", 0.7987, 0.5, 0.5768], ["Ru", "1a", 0.4728, 0, 0.4144], ["Ru", "1a", 0.707, 0, 0.7443], ["Bi", "1b", 0.2311, 0.5, 0.8797], ["Bi", "1b", 0.9126, 0.5, 0.2638]], "relaxed_in": "r²SCAN+rVV10", "starting_structure": "a calculated one from the Alexandria database"}, "values": {"mean_charges_e": {"La": 1.09, "Ru": -1.58, "Bi": -1.7}, "charges_of_unlike_sites_e": {"La1": 1.08, "La2": 1.2, "La3": 1.18, "La4": 0.83, "La5": 0.99, "La6": 1.25, "Ru1": -1.63, "Ru2": -1.52}, "mean_basin_volumes_Å3": {"La": 26.8, "Ru": 28.6, "Bi": 45.1}}, "ground_state": {"method": "r²SCAN+rVV10", "program": "our DFT code", "energy_above_hull_meV_per_atom": 60, "magnetic_order": "antiferromagnetic"}, "notes_on_the_results": {"notes": ["The remaining notes are on the crystal's structure and ground state.", "The crystal lies 60 meV per atom above another structure of this formula, one built by analogy with a form of La₃RuSb, in space group Pnma."]}, "run_times": {"this_property": ["Our DFT code, r²SCAN+rVV10 single point with Bader charges (20 atoms, 144 k-points, spin-polarised): 12 min on 16 vCPUs (Intel Xeon)."]}}